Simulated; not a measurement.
{"formula": "LaGaOS2", "space_group": "Pbcm", "property": "lattice thermal conductivity", "of": {"temperature_K": 300}, "method": {"name": "the phonons' Boltzmann equation with three-phonon, four-phonon and isotope scattering, and wave-like tunnelling between branches, on forces from r²SCAN", "program": "The DFT code, phono3py 4.13 and FourPhonon 1.3, with our own scripts for the force constants", "known_error": "In our test of r²SCAN near 300 K on 44 crystals that are bonded in three dimensions, it lay typically 13% above single crystals' measured values and 50% above polycrystals', and one in ten was off by a factor of 2."}, "notes": ["The crystal is taken as perfectly ordered, and any mixing of its elements on one kind of site, as in a solid solution, would usually lower the conductivity, and greatly if their masses differ widely.", "The conductivity is a mean over directions, for the perfect lattice as it is at 0 K, whether or not that survives to this temperature.", "The force constants were fitted to the forces in 70 randomly displaced supercells, with Born charges found by perturbation theory with r²SCAN.", "The strongest bonds set the cubic forces' share, which says little of a loosely held atom.", "The carriers' medians are weighted by the heat that each mode carries, and that of the free path needn't be the product of the other two. These medians follow whichever modes still carry the heat, so more scattering can raise them.", "Branches are counted from the lowest at each wavevector.", "The phonons' mesh has 405 wavevectors, and a listed mode's share of the heat is that of all its equivalent wavevectors together. The modes nearest Γ also stand for the longer waves that the mesh misses, so their shares, and those of the lowest frequencies, depend on the mesh.", "Tunnelling between branches is in the conductivity, and is left out of the shares of the heat and of the medians.", "The grains' walls are taken to scatter every phonon. The values by axis within one grain have the bulk crystal's tunnelling.", "Wavevectors q are in the reciprocal axes of the conventional cell.", "The remaining notes are on the crystal's structure and ground state.", "A real form can lie above another if it is made at high pressure or temperature. DFT can also misrank two forms, as r²SCAN puts rutile above anatase, and hcp Co above bcc.", "The gap in r²SCAN is typically 20 to 30% too narrow, by our tests."], "structure": {"cell": {"a": 5.791, "b": 11.51, "c": 5.574}, "sites": [["La", "4d", 0.1501, 0.1075, 0.25], ["Ga", "4d", 0.4815, 0.8351, 0.25], ["O", "4c", 0.3758, 0.25, 0], ["S", "4d", 0.0999, 0.8452, 0.25], ["S", "4d", 0.3427, 0.5096, 0.25]], "relaxed_in": "r²SCAN", "starting_structure": "a calculated one from the Materials Project"}, "values": {"conductivity_W_per_m_K": 2.6, "conductivity_by_axis_W_per_m_K": {"a": 2.3, "b": 2.5, "c": 3.0}, "isotopically_pure_conductivity_W_per_m_K": 2.6, "conductivity_in_100_nm_grains_W_per_m_K": 2.0, "conductivity_by_axis_within_one_100_nm_grain_W_per_m_K": {"a": 1.7, "b": 1.9, "c": 2.5}, "frequency_below_which_heat_is_carried_in_100_nm_grains_cm-1": {"50%": 69, "90%": 366}, "percent_of_heat_by_the_lowest_three_branches_in_100_nm_grains": 45, "lattice_thermal_diffusivity_mm2_per_s": 1.3, "isochoric_heat_capacity_MJ_per_m3_K": 1.94, "heat_carriers": {"median_free_path_nm": 16, "median_speed_km_per_s": 2.5, "median_lifetime_ps": 6.6, "percent_of_heat_capacity_that_carries_half_the_heat": 1.1}, "frequency_below_which_heat_is_carried_cm-1": {"50%": 53, "90%": 323}, "percent_of_heat_by_frequency_cm-1": {"0 to 50": 46, "50 to 100": 25, "100 to 150": 11, "150 to 200": 4, "200 to 250": 3, "250 to 300": 1, "300 to 350": 3, "350 to 400": 2, "400 to 450": 3, "over 450": 4}, "percent_of_heat_by_branch": {"1": 15, "2": 20, "3": 21, "4": 4, "5": 5, "6": 1, "7 to 60": 33}, "modes_that_carry_the_most_heat": [{"branch": 3, "at": "q = (1/9, 0, 0)", "equivalent_wavevectors": 2, "frequency_cm-1": 36, "speed_km_per_s": 5.4, "lifetime_ps": 29, "percent_of_heat": 3.8}, {"branch": 3, "at": "q = (0, 1/5, 0)", "equivalent_wavevectors": 2, "frequency_cm-1": 29, "speed_km_per_s": 4.9, "lifetime_ps": 33, "percent_of_heat": 3.1}, {"branch": 3, "at": "q = (0, 1/5, 1/9)", "equivalent_wavevectors": 4, "frequency_cm-1": 46, "speed_km_per_s": 5.0, "lifetime_ps": 14, "percent_of_heat": 2.6}, {"branch": 3, "at": "q = (1/9, 1/5, 0)", "equivalent_wavevectors": 4, "frequency_cm-1": 46, "speed_km_per_s": 5.0, "lifetime_ps": 14, "percent_of_heat": 2.5}, {"branch": 3, "at": "q = (0, 0, 1/9)", "equivalent_wavevectors": 2, "frequency_cm-1": 35, "speed_km_per_s": 5.0, "lifetime_ps": 19, "percent_of_heat": 2.2}, {"branch": 2, "at": "q = (1/9, 1/5, 0)", "equivalent_wavevectors": 4, "frequency_cm-1": 26, "speed_km_per_s": 2.9, "lifetime_ps": 36, "percent_of_heat": 2.2}, {"branch": 2, "at": "q = (0, 0, 1/9)", "equivalent_wavevectors": 2, "frequency_cm-1": 20, "speed_km_per_s": 2.9, "lifetime_ps": 52, "percent_of_heat": 2.0}, {"branch": 3, "at": "q = (1/9, 1/5, 1/9)", "equivalent_wavevectors": 8, "frequency_cm-1": 53, "speed_km_per_s": 4.2, "lifetime_ps": 8.0, "percent_of_heat": 1.9}], "heat_capacity_weighted_anharmonic_linewidth_percent_of_frequency": 2.0, "cubic_forces_at_classical_thermal_displacements_percent_of_harmonic": 16, "four_phonon_percent_of_heat_carrying_phonons_scattering": 7, "tunnelling_percent_of_conductivity": 9}, "ground_state": {"method": "r²SCAN", "program": "dft", "energy_above_hull_meV_per_atom": 13, "magnetic_order": "none"}, "notes_on_the_results": {"notes": ["The conductivity would be 7% higher without four-phonon scattering, and unchanged in the relaxation-time approximation.", "Our own correction for the longest sound waves, which phono3py's mesh samples poorly, gives 12% of the conductivity.", "Tunnelling isn't calculated again for the mean values without four-phonon scattering, with one isotope of each element and in grains, but is held at 0.22 W/(m K).", "By the fitted force constants, the lowest optical mode at Γ is 61 cm⁻¹, moving the atoms mostly along c, with 54% of its kinetic energy on La and 34% on Ga; and the lowest mode of the waves that double the cell, at q = (1/2, 0, 0), is 38 cm⁻¹, moving the atoms mostly along c, with 73% of its kinetic energy on La and 21% on Ga. Under 40 cm⁻¹ the fit can be off by tens of cm⁻¹, and can hide a weak instability.", "A separate calculation of its harmonic spectrum, by frozen waves, found no imaginary mode at its own wavevectors.", "The remaining notes are on the crystal's structure and ground state.", "The crystal lies 13 meV per atom above another structure of this formula, one built by analogy with a form of LaGaOSe₂, in space group Pca2_1."]}, "run_times": {"this_property": ["Drawing of randomly displaced supercells: 1 s on 4 vCPUs (Intel Xeon).", "r²SCAN single point, 52 runs: from 9 s (60 atoms, 4 k-points) to 42 s (100 atoms, 6 k-points) on 16 vCPUs (AMD EPYC), summing to 18 min.", "r²SCAN single point, 22 runs: from 19 s (60 atoms, 2 k-points) to 32 s (80 atoms, 2 k-points) on 4 vCPUs (AMD EPYC), summing to 9.8 min.", "r²SCAN DFPT permittivity and Born charges with their ground state (20 atoms, 48 k-points, further k-points of its own for the field's response): 25 s on 16 vCPUs (AMD EPYC).", "phono3py and FourPhonon, phonon Boltzmann transport with three-phonon scattering and randomly sampled four-phonon processes, after a fit of force constants to given forces (20 atoms, 405 three-phonon q-points): 3.7 min on 16 vCPUs (Intel Xeon).", "Together these used 6.6 vCPU-hours."]}}